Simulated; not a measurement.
{"material": "amorphous SiO₂/largely crystalline HfO₂ with an oxide layer of 75% Ba and 25% Pb", "family": "dipole layers between amorphous silica and largely crystalline hafnia", "design": {"dopant": "Pb", "codopant": "Ba", "share": 75}, "added_cations_1e14_per_cm2": {"Ba": 5.44, "Pb": 1.81}, "method": "Learned potentials made this structure. NEP89 quenched the two films, and PET-MAD relaxed them, and then, with every mass set to 25 u, melted the middle of the stack at 5000 K, held it at 3200 K for 4.5 ps, cooled it to 1400 K in 9 ps and then to 100 K, and relaxed it. r²SCAN at 500 eV (PAW, Γ point, dipole correction) then relaxed it for up to 12 steps, towards 0.12 eV/Å. Atoms tagged 0 stayed where the potentials put them, and those tagged 2 moved as one body. The undoped stacks' and crystalline oxides' values were calculated beforehand in the DFT code, with the same PAW files. A threshold shift is the vacuum step of a blank, which is the same stack with a layer of HfO₂, less this stack's.", "check_against_measurements": "This method missed its check: for six elements, differences between mean shifts were 0.32 V off, where 0.25 was allowed and predicting no change gives 0.44. That supports a large change's direction, and not its size. The other quantities are unchecked. No measured shift was compared for Ba. No measured shift was compared for Pb.", "limits": "There is no silicon channel, gate metal or fixed charge, and the layer was put at the interface by hand. The potentials have no explicit long-range electrostatics. PET-MAD's energies favour large dipoles more than r²SCAN's do, so it probably exaggerates differences between layers. The slab's free faces can set its gap. The melt's height is fixed by an assumed volume for each oxide, which the added thickness mostly repeats.", "note": "This is one small glass. Its step scatters from glass to glass by 0.6 to 1.2 V, depending on the layer, so only the mean of many is a prediction. A state's shares are as the DFT code divides it among the atoms, and another division would give other shares.", "zero_of_the_shifts": "The blank only adds HfO₂ to HfO₂, which should shift nothing, yet its vacuum step lies 0.26 ± 0.05 V from that of the stack with no layer, for an unknown cause. So the zero of these shifts is unsure by about that much, and those from the blank were mostly more negative than the measured ones.", "threshold_shift_of_all_cells_V": {"mean": -1.368, "standard_error": 0.085, "cells": 128, "mean_from_the_stack_with_no_layer": -1.103}, "r2SCAN": {"vacuum_step_hafnia_less_silica_eV": -1.561, "slab_gap_eV": 3.448, "highest_filled_state_shares": {"O": 0.71, "Si": 0.03, "Hf": 0.02, "Ba": 0.02, "Pb": 0.22}, "lowest_empty_state_shares": {"O": 0.38, "Si": 0.01, "Hf": 0.07, "Ba": 0.13, "Pb": 0.4}, "threshold_shift_V": -0.3, "largest_force_left_eV_per_angstrom": 0.571, "dopants": {"Ba": {"effective_coordination_number": 5.42, "oxygen_bond_angstrom": 2.693, "share_of_its_oxygens_on_Si": 0.62, "share_of_its_oxygens_on_Hf": 0.46}, "Pb": {"effective_coordination_number": 3.72, "oxygen_bond_angstrom": 2.352, "share_of_its_oxygens_on_Si": 0.57, "share_of_its_oxygens_on_Hf": 0.43}}, "Si_O_Si_bridges": 42, "oxygens_on_one_Si": 12, "O_O_bonds": 0}, "structure_from_the_learned_potentials": {"cell_angstrom": [10.5, 10.5, 30.0], "elements": "O O O O Si O Si O O O O O Si O O Si Si Si O Si Si O O O Si O Si O O Si O O O Si O O O O O Si Si O O Si O O O O O Si Si O O O O O O Si Si O Si O O O Si Si O O Si O O Si O Hf Hf O O O O O O O O O O O O Hf O O Hf Hf O O O Hf Hf O O Hf O Hf Hf O Hf Hf Hf Hf O O Hf O Hf O O O O O O O O O O Hf O O O O Hf Hf Hf Hf O O O O Hf O Hf O O Hf O O O O Ba Pb Ba O O O Ba Pb O Ba Ba O O Ba", "tags": "0100111100100001010001101111000100100000111011001000101111110001101011012121122222111221122212221112111211211122221211112111212221121222222121111111111111111111", "positions_angstrom": [[7.958, 3.794, 7.818], [6.293, 8.846, 10.257], [5.118, 6.359, 5.518], [9.864, 5.05, 6.268], [2.941, 9.649, 9.732], [0.796, 2.76, 9.963], [2.592, 4.799, 11.246], [7.533, 10.084, 12.498], [9.252, 0.925, 7.97], [0.346, 1.408, 5.837], [6.428, 1.206, 14.296], [6.62, 9.999, 7.832], [1.799, 3.466, 8.781], [5.679, 4.941, 7.607], [5.818, 0.955, 5.659], [3.16, 7.588, 12.16], [1.825, 1.175, 6.514], [6.612, 10.264, 11.091], [1.164, 7.209, 6.725], [4.845, 2.131, 6.21], [5.746, 4.946, 5.974], [6.494, 3.51, 9.898], [5.575, 3.846, 12.314], [1.703, 10.051, 6.52], [0.957, 1.244, 10.644], [5.317, 0.532, 11.521], [8.116, 6.219, 11.985], [8.077, 4.606, 11.756], [5.318, 7.782, 7.848], [0.31, 5.913, 7.299], [3.46, 8.271, 6.173], [2.613, 3.958, 12.587], [8.858, 8.914, 8.999], [5.643, 9.071, 8.781], [3.089, 8.772, 11.08], [2.117, 8.838, 8.599], [7.311, 4.863, 5.51], [4.976, 3.59, 5.458], [1.847, 2.175, 7.802], [2.095, 8.552, 7.0], [9.35, 7.512, 9.556], [3.487, 2.388, 15.709], [7.626, 0.523, 10.046], [9.296, 1.217, 6.34], [1.023, 5.401, 11.183], [2.95, 4.063, 9.802], [4.357, 10.012, 9.099], [9.771, 6.56, 8.325], [8.205, 6.832, 10.487], [6.4, 3.652, 8.291], [5.002, 7.804, 6.248], [8.697, 2.614, 5.764], [0.101, 7.762, 10.574], [8.28, 0.032, 5.791], [10.204, 0.299, 10.263], [9.06, 1.262, 14.127], [3.514, 6.162, 11.411], [8.949, 0.033, 9.282], [7.703, 1.055, 13.287], [1.585, 7.48, 12.753], [6.719, 10.214, 6.195], [3.318, 1.574, 5.936], [5.481, 2.404, 7.72], [1.129, 1.342, 12.225], [3.523, 0.942, 16.418], [8.514, 4.124, 6.322], [2.298, 0.574, 10.046], [6.064, 8.851, 5.57], [6.886, 3.492, 11.471], [6.967, 6.684, 12.99], [1.253, 4.799, 8.032], [0.458, 6.793, 11.802], [6.239, 2.476, 22.718], [8.666, 9.541, 20.364], [7.703, 2.473, 24.111], [7.685, 5.945, 18.623], [10.117, 4.18, 20.882], [0.985, 5.976, 22.721], [0.986, 9.48, 22.718], [0.988, 2.479, 22.728], [8.961, 9.489, 22.52], [3.75, 7.73, 24.477], [7.336, 9.674, 18.672], [9.992, 9.602, 18.76], [0.904, 4.331, 17.193], [6.556, 4.221, 24.54], [3.713, 9.49, 22.522], [0.763, 0.755, 18.936], [10.354, 6.02, 19.039], [3.748, 4.228, 24.488], [5.126, 7.724, 23.012], [7.708, 5.973, 24.11], [5.081, 5.966, 18.724], [1.311, 7.728, 24.53], [8.964, 2.477, 22.529], [5.12, 0.726, 23.01], [6.408, 4.221, 18.71], [5.008, 0.742, 17.177], [4.864, 9.169, 18.845], [10.37, 0.729, 23.013], [4.542, 0.748, 20.581], [6.445, 7.73, 18.564], [3.647, 9.22, 20.379], [6.561, 7.724, 24.536], [3.92, 5.991, 20.383], [5.964, 0.583, 18.996], [7.708, 9.477, 24.107], [3.664, 2.731, 20.338], [10.082, 0.739, 20.828], [1.835, 2.24, 19.765], [2.458, 5.976, 24.107], [6.235, 9.475, 22.722], [2.456, 2.477, 24.115], [8.996, 4.228, 24.484], [9.923, 2.395, 18.781], [1.304, 0.726, 24.539], [7.695, 2.219, 12.099], [2.597, 4.59, 19.737], [2.592, 7.413, 19.814], [4.684, 2.966, 18.696], [8.995, 0.725, 24.485], [7.647, 7.744, 20.343], [4.926, 4.254, 20.942], [8.805, 5.992, 20.387], [6.553, 0.726, 24.536], [9.619, 6.475, 12.695], [3.746, 0.729, 24.484], [1.307, 4.23, 24.542], [10.373, 7.729, 23.008], [8.618, 2.365, 20.402], [0.728, 4.044, 19.098], [10.372, 4.225, 23.016], [7.649, 4.201, 20.397], [8.963, 5.979, 22.524], [9.0, 7.73, 24.477], [3.715, 5.974, 22.524], [2.457, 9.48, 24.105], [3.713, 2.481, 22.53], [5.12, 4.222, 23.015], [6.863, 7.707, 16.697], [6.237, 5.972, 22.725], [0.779, 7.95, 19.025], [4.911, 7.693, 20.967], [7.186, 2.247, 18.795], [2.093, 0.715, 17.318], [1.861, 9.771, 19.742], [3.359, 4.541, 16.776], [7.455, 1.999, 16.258], [9.152, 6.084, 16.595], [7.446, 0.678, 20.714], [10.137, 7.827, 20.846], [3.436, 10.29, 15.251], [5.808, 9.115, 14.793], [5.193, 5.523, 13.672], [4.134, 7.742, 13.396], [10.36, 3.283, 12.89], [3.815, 1.717, 13.04], [0.771, 7.822, 17.063], [6.787, 4.088, 16.758], [1.1, 9.485, 15.184]]}, "structure_after_r2SCAN": {"cell_angstrom": [10.5, 10.5, 30.0], "elements": "O O O O Si O Si O O O O O Si O O Si Si Si O Si Si O O O Si O Si O O Si O O O Si O O O O O Si Si O O Si O O O O O Si Si O O O O O O Si Si O Si O O O Si Si O O Si O O Si O Hf Hf O O O O O O O O O O O O Hf O O Hf Hf O O O Hf Hf O O Hf O Hf Hf O Hf Hf Hf Hf O O Hf O Hf O O O O O O O O O O Hf O O O O Hf Hf Hf Hf O O O O Hf O Hf O O Hf O O O O Ba Pb Ba O O O Ba Pb O Ba Ba O O Ba", "tags": "0100111100100001010001101111000100100000111011001000101111110001101011012121122222111221122212221112111211211122221211112111212221121222222121111111111111111111", "positions_angstrom": [[7.958, 3.794, 7.818], [6.305, 8.774, 10.232], [5.118, 6.359, 5.518], [9.864, 5.05, 6.268], [2.901, 9.728, 9.702], [0.738, 2.817, 9.885], [2.659, 4.962, 11.045], [7.703, 10.015, 12.433], [9.252, 0.925, 7.97], [0.346, 1.408, 5.837], [6.666, 1.306, 14.216], [6.62, 9.999, 7.832], [1.799, 3.466, 8.781], [5.679, 4.941, 7.607], [5.818, 0.955, 5.659], [3.205, 7.62, 11.961], [1.825, 1.175, 6.514], [6.686, 10.14, 11.105], [1.164, 7.209, 6.725], [4.845, 2.131, 6.21], [5.746, 4.946, 5.974], [6.501, 3.485, 9.889], [5.778, 3.804, 12.353], [1.703, 10.051, 6.52], [0.889, 1.34, 10.588], [5.396, 0.299, 11.673], [8.251, 6.108, 11.926], [8.244, 4.528, 11.642], [5.318, 7.782, 7.848], [0.31, 5.913, 7.299], [3.46, 8.271, 6.173], [2.79, 4.344, 12.494], [8.858, 8.914, 8.999], [5.643, 9.071, 8.781], [2.966, 8.939, 11.095], [2.117, 8.838, 8.599], [7.311, 4.863, 5.51], [4.976, 3.59, 5.458], [1.847, 2.175, 7.802], [2.095, 8.552, 7.0], [9.367, 7.518, 9.549], [2.582, 2.729, 14.887], [7.584, 0.461, 10.015], [9.296, 1.217, 6.34], [1.058, 5.395, 10.915], [3.022, 3.993, 9.747], [4.357, 10.012, 9.099], [9.771, 6.56, 8.325], [8.245, 6.824, 10.481], [6.4, 3.652, 8.291], [5.002, 7.804, 6.248], [8.697, 2.614, 5.764], [0.112, 7.811, 10.567], [8.28, 0.032, 5.791], [10.178, 0.314, 10.272], [9.283, 1.147, 13.922], [3.492, 6.366, 10.945], [8.937, 0.031, 9.274], [7.88, 1.021, 13.155], [1.68, 7.343, 12.63], [6.719, 10.214, 6.195], [3.318, 1.574, 5.936], [5.481, 2.404, 7.72], [1.115, 1.465, 12.151], [2.747, 1.254, 15.531], [8.514, 4.124, 6.322], [2.251, 0.664, 9.968], [6.064, 8.851, 5.57], [7.024, 3.447, 11.43], [7.21, 6.561, 13.033], [1.253, 4.799, 8.032], [0.537, 6.718, 11.669], [5.545, 2.798, 21.711], [7.998, 9.859, 19.363], [7.01, 2.795, 23.103], [7.041, 6.253, 17.742], [9.471, 4.483, 19.864], [0.292, 6.298, 21.714], [0.293, 9.802, 21.71], [0.295, 2.801, 21.72], [8.268, 9.811, 21.513], [3.056, 8.052, 23.469], [6.667, 9.972, 17.693], [9.315, 9.882, 17.77], [0.237, 4.548, 16.135], [5.862, 4.544, 23.533], [3.02, 9.812, 21.514], [0.077, 1.028, 17.926], [9.746, 6.316, 18.046], [3.055, 4.55, 23.48], [4.432, 8.046, 22.004], [7.015, 6.295, 23.102], [4.399, 6.28, 17.754], [0.618, 8.051, 23.522], [8.271, 2.799, 21.521], [4.426, 1.048, 22.003], [5.738, 4.573, 17.79], [4.18, 1.124, 16.337], [4.208, 9.482, 17.828], [9.676, 1.051, 22.005], [3.896, 1.083, 19.555], [5.779, 8.005, 17.715], [2.994, 9.552, 19.358], [5.868, 8.046, 23.529], [3.224, 6.311, 19.405], [5.311, 0.908, 17.958], [7.015, 9.8, 23.099], [2.994, 3.045, 19.306], [9.41, 1.056, 19.834], [1.18, 2.55, 18.696], [1.765, 6.298, 23.099], [5.542, 9.797, 21.714], [1.763, 2.799, 23.108], [8.302, 4.55, 23.476], [9.259, 2.703, 17.786], [0.611, 1.048, 23.532], [7.804, 2.131, 11.955], [1.932, 4.913, 18.693], [1.964, 7.753, 18.808], [4.034, 3.351, 17.705], [8.302, 1.048, 23.478], [7.012, 8.071, 19.426], [4.249, 4.58, 19.936], [8.204, 6.302, 19.395], [5.859, 1.048, 23.528], [9.758, 6.366, 12.622], [3.053, 1.051, 23.476], [0.614, 4.552, 23.534], [9.68, 8.051, 22.001], [7.961, 2.67, 19.414], [0.082, 4.343, 18.069], [9.679, 4.548, 22.008], [6.987, 4.464, 19.441], [8.269, 6.301, 21.517], [8.307, 8.052, 23.47], [3.022, 6.296, 21.517], [1.764, 9.803, 23.098], [3.02, 2.803, 21.522], [4.427, 4.544, 22.008], [6.228, 7.896, 15.873], [5.544, 6.294, 21.717], [0.153, 8.266, 18.034], [4.257, 8.006, 19.948], [6.594, 2.551, 17.648], [1.314, 0.941, 16.326], [1.195, 10.098, 18.773], [2.736, 5.051, 15.825], [7.677, 2.849, 15.567], [8.535, 6.596, 15.57], [6.763, 1.032, 19.69], [9.485, 8.124, 19.854], [2.858, 10.642, 14.359], [5.278, 9.656, 14.369], [5.312, 5.562, 13.661], [4.238, 7.716, 13.128], [10.739, 3.337, 13.486], [3.801, 1.957, 12.464], [0.222, 8.079, 16.113], [6.111, 4.586, 15.837], [0.568, 9.722, 14.04]]}, "run_times": ["melt and quench of 2 cells with the learned potential PET-MAD, 64 runs (160 atoms): 2,989 to 5,808 s each on 4 vCPUs (AMD EPYC, Intel Xeon).", "r²SCAN relaxation, 128 runs (160 atoms): 133 to 1,210 s each on 16 vCPUs (AMD EPYC, Intel Xeon).", "HSE06 single point, 4 runs (160 atoms): 426 to 1,100 s each on 16 vCPUs (AMD EPYC, Intel Xeon)."]}